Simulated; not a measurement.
{"formula": "C5H8ClN3", "space_group": "C2/m", "property": "electric field gradients and quadrupole couplings", "method": {"name": "r²SCAN+rVV10", "program": "dft", "known_error": "In our tests on 74 crystals, 83 quadrupole couplings of various elements lay typically 10% from the measured ones, and within 25% four times in five, though small ones can be far off."}, "notes": ["The gradients are for atoms at rest. Vzz is the tensor's principal value of largest size. A coupling is the size of eQVzz/h, for the isotope's tabulated quadrupole moment Q (Stone, IAEA, INDC(NDS)-0833, 2021). A site's number counts its element's sites in the structure's order.", "Our tests had no ²H, and no ¹⁴N in a molecule. Where water or a CH₃, NH₃ or NH₄ group turns, a measured coupling is an average, and can be far smaller.", "The remaining notes are on the crystal's structure and ground state.", "In a crystal of molecules, the gap in r²SCAN+rVV10 was typically 35 to 45% narrower than by G₀W₀ in our tests."], "caution": "Some of these results are doubtful; see the notes after them.", "structure": {"cell": {"a": 10.729, "b": 9.035, "c": 6.634, "beta": 96.8}, "sites": [["C", "4i", 0.2082, 0, 0.349], ["C", "8j", 0.0171, 0.1326, 0.2577], ["C", "8j", 0.1458, 0.1339, 0.3191], ["H", "4i", 0.1398, 0, 0.8083], ["H", "4i", 0.3083, 0, 0.3968], ["H", "8j", 0.0032, 0.3498, 0.7986], ["H", "8j", 0.1374, 0.2501, 0.857], ["H", "8j", 0.1927, 0.2396, 0.3398], ["N", "4i", 0.0429, 0, 0.7687], ["N", "8j", 0.0523, 0.2566, 0.7736], ["Cl", "4i", 0.331, 0, 0.8763]], "relaxed_in": "r²SCAN+rVV10", "starting_structure": "a measured one from the Crystallography Open Database"}, "values": {"sites": {"C1": {"Vzz_1e21_V_per_m2": 4.27, "asymmetry": 0.0}, "C2": {"Vzz_1e21_V_per_m2": -2.9, "asymmetry": 0.6}, "C3": {"Vzz_1e21_V_per_m2": -1.02, "asymmetry": 0.93}, "H1": {"Vzz_1e21_V_per_m2": 2.44, "asymmetry": 0.25, "isotope": "2H", "quadrupole_coupling_size_MHz": 0.168, "highest_NQR_line_MHz": 0.137}, "H2": {"Vzz_1e21_V_per_m2": 2.85, "asymmetry": 0.04, "isotope": "2H", "quadrupole_coupling_size_MHz": 0.197, "highest_NQR_line_MHz": 0.15}, "H3": {"Vzz_1e21_V_per_m2": 3.33, "asymmetry": 0.17, "isotope": "2H", "quadrupole_coupling_size_MHz": 0.23, "highest_NQR_line_MHz": 0.182}, "H4": {"Vzz_1e21_V_per_m2": 3.64, "asymmetry": 0.16, "isotope": "2H", "quadrupole_coupling_size_MHz": 0.252, "highest_NQR_line_MHz": 0.199}, "H5": {"Vzz_1e21_V_per_m2": 2.88, "asymmetry": 0.09, "isotope": "2H", "quadrupole_coupling_size_MHz": 0.199, "highest_NQR_line_MHz": 0.154}, "N1": {"Vzz_1e21_V_per_m2": -5.37, "asymmetry": 0.61, "isotope": "14N", "quadrupole_coupling_size_MHz": 2.65, "highest_NQR_line_MHz": 2.39}, "N2": {"Vzz_1e21_V_per_m2": -8.12, "asymmetry": 0.31, "isotope": "14N", "quadrupole_coupling_size_MHz": 4.01, "highest_NQR_line_MHz": 3.32}, "Cl": {"Vzz_1e21_V_per_m2": 3.15, "asymmetry": 0.57, "Vzz_axis": "along a", "isotope": "35Cl", "quadrupole_coupling_size_MHz": 6.23, "highest_NQR_line_MHz": 3.28}}}, "ground_state": {"method": "r²SCAN+rVV10", "program": "dft", "energy_above_hull_meV_per_atom": 117, "magnetic_order": "none"}, "notes_on_the_results": {"notes": ["By Löwdin's projections, Cl's p orbital along the axis of Vzz holds 1.85 electrons, and the two across it 1.93 each on average. These counts move charge from anions to cations, so they compare only between sites with like neighbours, and to about 0.03 electron. In our tests an imbalance of under 0.2 electron followed the gradient poorly.", "Where the asymmetry is near 1, Vzz's sign and axis say little."]}, "run_times": {"this_property": ["r²SCAN+rVV10 single point with electric field gradients (34 atoms, 120 k-points): 9 s on 16 vCPUs (Intel Xeon).", "r²SCAN+rVV10 single point (34 atoms, 120 k-points): 14 s on 16 vCPUs (AMD EPYC).", "Together these used 6.1 vCPU-minutes."]}}